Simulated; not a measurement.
{"formula": "LuCu6O8I", "space_group": "Fm-3m", "property": "orbital make-up of the electronic states", "method": {"name": "r²SCAN, with Löwdin's projections of the states", "program": "our DFT code", "known_error": "In our tests on 61 crystals, our DFT code and VASP agreed within 0.05 eV on a centre and 1 point on a share nine times in ten, but another choice of orbitals often changes a share by 10 to 60% of itself, and typically moves a centre by 0.1 eV, or by 0.3 for an early metal's d and 0.7 for a metal's p."}, "notes": ["Our DFT code projects the states on free atoms' orbitals, made orthogonal by Löwdin's method, and our own script averages over energy, so counts and shares are approximate.", "A shell's centre is the mean energy of the middle 80% of its filled states, over all its element's atoms, and its marks are the means around their 10% and 90% points. Its count includes its share of the bonds, so a formally empty shell has one too.", "What a shell has below the lowest energy that is counted, as in the 2s bands of N, O and F, is left out, so its count can be short.", "Energies are from the Fermi level, and states are counted down to −12 eV. A shell may have gaps between its marks, so its centre is a mean and needn't be a level. Weight in a distant band can pull a mark far out, and the centre too.", "Densities of states are of both spins, and are converged to about 5%, except beside narrow peaks and in dips. Those at the Fermi level are averaged over about 0.1 eV, so beside a steep edge they take in its tail.", "The rest of the states lies in shells that aren't named, such as most elements' outer s, or in no orbital, as between the atoms. Most metals' empty p shells aren't projected on, so their neighbours' counts and shares take in part of that weight.", "The d shell of Lu is wide enough to take in part of the neighbours' states, so its weight in the filled states and at the Fermi level can be too high.", "r²SCAN puts Lu's filled 4f levels too high, so their centre is too shallow.", "These states are calculated without spin–orbit coupling, which would split I 5p and Lu 4f.", "The remaining notes are on the crystal's structure and ground state.", "Without a U, r²SCAN can turn an insulating oxide or halide with moments into a metal.", "r²SCAN can give a metal moments that are too large, or that the real one lacks, and can choose the wrong order."], "structure": {"cell": {"a": 9.203}, "sites": [["Lu", "4a", 0, 0, 0], ["Cu", "24d", 0, 0.25, 0.25], ["I", "4b", 0.5, 0.5, 0.5], ["O", "32f", 0.1431, 0.1431, 0.1431]], "relaxed_in": "r²SCAN", "starting_structure": "a calculated one, made by putting other elements into a structure from the Materials Project or the Crystallography Open Database and relaxing it with the learned potential PET-OMat"}, "values": {"filled_shells": {"Lu 5d": {"electrons_per_atom": 1.1, "centre_eV": -4.79, "lower_mark_eV": -6.8, "upper_mark_eV": -1.9}, "Lu 4f": {"electrons_per_atom": 14.0, "centre_eV": -2.64, "lower_mark_eV": -3.1, "upper_mark_eV": -2.1}, "Cu 3d": {"electrons_per_atom": 9.2, "centre_eV": -3.14, "lower_mark_eV": -5.7, "upper_mark_eV": -1.6}, "I 5p": {"electrons_per_atom": 5.6, "centre_eV": -2.43, "lower_mark_eV": -4.5, "upper_mark_eV": -0.9}, "O 2p": {"electrons_per_atom": 5.0, "centre_eV": -4.18, "lower_mark_eV": -6.5, "upper_mark_eV": -1.3}}, "states_at_the_fermi_level_per_eV_per_atom": 0.22, "mean_states_per_eV_per_atom_in_ranges_from_the_fermi_level": {"−1.5 to 0 eV": 0.49, "−0.3 to 0 eV": 0.17, "0 to 0.3 eV": 0.25, "0 to 1.5 eV": 0.28}, "shares_at_the_fermi_level_percent": {"O 2p": 56, "Cu 3d": 39, "I 5p": 1, "the rest": 4}, "states_at_the_fermi_level_per_eV_per_atom_of_its_element": {"Lu 5d": 0.007, "Lu 4f": 0.005, "Cu 3d": 0.22, "I 5p": 0.032, "O 2p": 0.24}}, "ground_state": {"method": "r²SCAN", "program": "our DFT code", "energy_above_hull_meV_per_atom": 0, "magnetic_order": "ferromagnetic"}, "notes_on_the_results": {"notes": ["Within 1.5 eV of the Fermi level the density of states, per eV and atom and averaged over about 0.1 eV, is highest (1.12) at the lower end of that range. Within 1.5 eV of the Fermi level it is lowest (0.11) at +0.95 eV."]}, "run_times": {"this_property": ["Our DFT code, r²SCAN single point with density of states (16 atoms, 7×7×7 k-mesh, 13×13×13 k-mesh for the density of states, spin-polarised): 20 s on 16 vCPUs (AMD EPYC)."]}}